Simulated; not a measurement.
{"formula": "Sr2RuO4", "space_group": "I4/mmm", "property": "sound speeds, the Debye temperature, and rough estimates of the thermal conductivity", "method": {"name": "Christoffel's equation for sound, starting from the crystal as relaxed in PBEsol", "program": "dft", "run_in": "PBEsol", "by_quantity": ["Debye temperature, longitudinal speed of sound, transverse speed of sound: PBEsol, from the elastic constants"], "in_general": "The elastic constants, from strained cells in the ground state's own method, give the speeds and the Debye temperature. Cahill's model gives the conductivity of a glass, and Slack's formula a rough one for the crystal, with no scattering calculated and the anharmonicity guessed from Poisson's ratio. In our test on 51 measured crystals, with r²SCAN's elastic constants, Slack's was typically off by a factor of 2.6, either way. The ground state's own program gives the stresses. Our own scripts fit the elastic constants to them, and apply the published formulas."}, "structure": {"cell": {"a": 3.829, "c": 12.686}, "sites": [["Sr", "4e", 0, 0, 0.3526], ["Ru", "2a", 0, 0, 0], ["O", "4c", 0, 0.5, 0], ["O", "4e", 0, 0, 0.1627]], "relaxed_in": "PBEsol", "starting_structure": "a measured one from the Crystallography Open Database"}, "values": {"longitudinal_sound_speed_of_a_polycrystal_in_km/s": 6.32, "shear_sound_speed_of_a_polycrystal_in_km/s": 3.34, "Debye_mean_of_the_sound_speeds_in_km/s": 3.72, "highest_sound_speed_in_any_direction_in_km/s": 6.59, "lowest_sound_speed_in_any_direction_in_km/s": 3.05, "acoustic_impedance_of_a_polycrystal_in_MRayl": 38.4, "Debye_temperature_from_the_elastic_constants_in_K": 468, "least_lattice_thermal_conductivity_at_300_K_by_Cahill's_model_in_W/(m_K)": 1.09, "lattice_thermal_conductivity_at_300_K_by_Slack's_formula_in_W/(m_K)": null}, "notes_on_the_results": {"notes": ["Sound, from the elastic constants by the DFT code's PBEsol: in a polycrystal 6.32 km/s lengthwise and 3.34 in shear, from a bulk modulus of 152 GPa, a shear modulus of 67.9 GPa and a density of 6.07 g/cm³. Its acoustic impedance is 38.4 MRayl.", "The three waves' speeds in km/s are 6.55, 3.25 and 3.13 along a; 6.50, 3.25 and 3.25 along c. Over all directions they range from 3.05 to 6.59.", "Debye temperature: 468 K, from a mean speed of 3.72 km/s, which is over the single crystal's directions and weights the slowest waves most.", "Cahill's model gives 1.09 W/(m K) at 300 K for the conductivity that its lattice would have as a glass, which is roughly the least that it could have.", "In PBEsol it is a metal, whose electrons carry and scatter heat, so Slack's estimate is left out."]}, "run_times": {"this_calculation": ["PBEsol relaxation in a fixed cell for the elastic constants, 4 runs (7 atoms, 18×18×18 k-mesh): from 29 s to 76 s (both of those: 5 steps) on 16 vCPUs (AMD EPYC), summing to 3.6 min."]}}